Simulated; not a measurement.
{"formula": "Ag2SO4", "space_group": "Fddd", "property": "point defect", "of": {"defect": "F on O's site"}, "method": {"name": "r²SCAN supercell at one k-point, searched from several starting structures in PBEsol, corrected for its size, and set against HSE06's band edges", "program": "VASP 6.6.1, with our DFT code for the band edges and the permittivity, and pydefect 0.10.1 for the correction", "known_error": "Twenty donors' levels were 0.15 eV from measured ones on average, but the seven deeper than 0.1 eV were 0.4 off and the worst 1.4; formation energies were 0.5 eV off for Schottky and Frenkel pairs, nearly all in halides, and a like calculation of neutral oxygen vacancies was 0.8 eV off."}, "notes": ["Charges from +1 to −1 were calculated, in a supercell of 56 atoms whose images lie 10.0 Å apart. There, at one mean-value k-point, away from Γ, VASP relaxed eleven defect structures with PBEsol, and then, with r²SCAN, the best at each charge that the defect held. A relaxation stops, often at its first step in the second functional, once it is predicted to gain under 4 meV more in the first or 8 meV in the second, and that gain is counted. One that runs out of steps may have up to 50 meV left. The size correction (after Kumagai and Oba) uses a static permittivity of 6.1 to 15.6 by axis.", "The remaining notes are on the crystal's structure and ground state.", "r²SCAN puts Cu's and Ag's filled d levels too high, so such a compound's gap is typically 0.8 to 1.5 eV too narrow, and can close."], "caution": "Some of these results are doubtful; see the notes after them.", "structure": {"origin_choice": 2, "cell": {"a": 5.573, "b": 10.963, "c": 12.541}, "sites": [["Ag", "16f", 0.125, 0.4263, 0.125], ["S", "8a", 0.125, 0.125, 0.125], ["O", "32h", 0.0267, 0.2955, 0.4436]], "relaxed_in": "r²SCAN", "starting_structure": "a measured one from the Crystallography Open Database"}, "values": {"host_band_gap_eV": 3.01, "stable_charges": [1, -1], "transition_levels": [{"charges": "+1/-1", "above_valence_band_eV": 1.74, "below_conduction_band_eV": 1.27}], "formation_energy_with_fermi_level_at_valence_band_top_eV": {"+1": -0.23, "-1": 3.25}, "formation_energy_with_fermi_level_in_mid_gap_eV": 1.27, "growth_for_these_energies": {"favours_the_defect": "most", "chemical_potentials_from_elements_at_0_K_eV": {"F": -2.25, "O": -1.1}, "in_equilibrium_with": ["solid Ag₃SO₄ from our own calculations", "solid AgSO₃F from the Materials Project"]}}, "ground_state": {"method": "r²SCAN", "program": "our DFT code", "energy_above_hull_meV_per_atom": 0, "magnetic_order": "none"}, "notes_on_the_results": {"notes": ["Aligned by the mean electrostatic potential, HSE06's valence-band top lies 0.88 eV below r²SCAN's, and its conduction-band bottom 0.49 eV above r²SCAN's, whose gap is 1.64 eV with the supercell's settings. Unless it is said below, a deep level stays put while those edges move, so its depth changes by that edge's shift.", "The level (+1/−1) takes more than one electron at once (negative U), and there the charge 0 lies 1.20 eV higher by a hydrogen-like estimate.", "At a charge of +1, it has 1 S at 1.62 Å, where O had 1 S at 1.49 Å. At a charge of −1, it has 4 Ag at 2.21 to 2.61 Å, where O had 1 S at 1.49 Å and 2 Ag at 2.36 to 2.49 Å (of which 1 S is now 3.03 Å away), and lies 1.6 Å off the site.", "F₂ and O₂ are taken as no richer than at 1000 K and 1 bar, and all else is at 0 K. With the Fermi level less than 0.23 eV above the valence-band top its energy is below zero, so it would form until it had pushed the Fermi level back.", "Only the nearest neighbours are listed, so longer bonds may be left out. HSE06 often makes so wide a gap too narrow, by a few tenths of an eV or, in the widest, by over 2 eV, so levels may lie further from one edge or both than is given, and one just inside the true gap may be missed. The edges' error also passes into the formation energies of charged states, and of those with a shallow or localised carrier.", "The remaining notes are on the crystal's structure and ground state.", "Its cell's b ends 7% longer than in the measured structure from which it began, which is beyond the usual error."]}, "run_times": {"this_property": ["Our DFT code, r²SCAN single point (14 atoms, 4×4×4 k-mesh): 10 s on 4 vCPUs (AMD EPYC).", "Our DFT code, HSE06 single point with band energies (14 atoms, 4×4×4 k-mesh, bands at 1 k-point): 40 s on 16 vCPUs (AMD EPYC).", "Our DFT code, r²SCAN single point with band energies (14 atoms, 162 k-points, bands at 4 k-points): 15 s on 4 vCPUs (AMD EPYC).", "Our DFT code, r²SCAN DFPT Γ-point phonons, permittivity and Born charges with their ground state (14 atoms, 96 k-points, further k-points of its own for the field's response): 38 s on 16 vCPUs (AMD EPYC).", "pydefect, finite-size charge corrections, 10 runs: 2 to 3 s each on 4 vCPUs (Intel Xeon), summing to 21 s.", "Its runs, timed or not, include those on the perfect crystal, and any on an element, but not those behind its hull of competing phases."]}}